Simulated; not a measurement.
{"material": "amorphous C₆₃H₃₇ at 2.652 g/cm³", "family": "covalent amorphous films", "design": {"base": "C", "second": "H", "second_percent": 37, "third": null, "third_percent": 0, "fourth": null, "fourth_percent": 0, "packing": 102}, "nominal_atomic_percent": {"C": 63.0, "H": 37.0}, "method": "One cell of this glass, which learned potentials quenched from the melt and DFT then relaxed. One cell's values scatter about the glass's. Springs hindered gas molecules from forming while it was hot, and where there is Si they also hinder any O from bonding to C or H. The density is an input. So fast a quench leaves far more dangling bonds than a real film has, and the composition may really crystallise or unmix. VASP then calculated the cells in r²SCAN+rVV10 at one k-point, without spin. A cell counts as relaxed if no force is over 0.15 eV/Å. A learned potential proposes how the ions follow a strain or a field, and directions in which it slides are pinned. That can leave one cell's modulus a fifth too high. The moduli are Voigt's averages, an upper bound. Neighbours are counted within 0.4 Å of the sum of their covalent radii but not across four-membered rings, and their means are over the atoms other than hydrogen. The mean bond length averages each kind of bond's median, and leaves out bonds to hydrogen. The formation energy is from the elements' crystals and molecules, whose runs had their own cutoff and k-meshes, with no correction. The electrons' responses are plain r²SCAN's. The spectrum is of independent electrons on a finer mesh, with the empty bands raised by HSE06's shift. The index is at 633 nm, from ε∞ in a finite field, with that spectrum's dispersion. A defect's absorption can pull a cell's index below √ε∞.", "check_against_measurements": {"summary": "Against measurements on deposited films, at their measured densities, this method's mean error, and its root-mean-square error in a change, were: Young's modulus 15% high and 31% (9 cases, and 4 with no value); index 31% high and 76% (10 cases, and 7 with no value); dielectric constant κ 4% low and 23% (13 cases, and 1 with no value). Over amorphous materials of all sorts, they were 1% high and 2% for 50 bond lengths, and 1% high and 13% for 53 coordination numbers. The index did no better than predicting no change. No formation energy or thermal conductivity was compared.", "properties": {"Young's modulus": {"bar": "missed, with an error in a change of 31%, against a bar of 22% and 143% for predicting no change", "least_change_taken_as_resolved": "37%"}, "dielectric constant κ": {"bar": "missed, with an error in a change of 23%, against a bar of 15% and 40% for predicting no change", "least_change_taken_as_resolved": "27%"}, "mean bond length": {"bar": "missed, with an error in a change of 2.7% among films, against a bar of 2% and 22% for predicting no change", "least_change_taken_as_resolved": "4%"}, "mean coordination number": {"bar": "missed, with an error in a change of 13% (15% among films), against a bar of 10% and 69% for predicting no change", "least_change_taken_as_resolved": "17%"}}, "failed": {"refractive index": "an error in a change of 76%, against a bar of 3.5% and 18% for predicting no change"}}, "atoms_in_the_cell": {"C": 85, "H": 50}, "density_g_per_cm3": 2.652, "youngs_modulus_gpa": 475.792, "mean_coordination": 3.741, "mean_bond_length_angstrom": 1.492, "formation_energy_ev_per_atom": 0.338, "pressure_gpa": 35.738, "bulk_modulus_gpa": 306.849, "shear_modulus_gpa": 191.609, "hse06_gap_between_levels_at_gamma_ev": 0.353, "failures": ["It gave no response to a field. Its ε∞ was very uneven or far too large, as a level in the gap can make it, and is left out."], "structure_from_the_learned_potential": {"cubic_cell_side_angstrom": 8.754, "positions_angstrom": {"C": [[3.125, 0.77, 6.178], [5.631, 0.177, 5.658], [5.596, 6.568, 6.487], [7.168, 7.361, 4.11], [3.086, 7.367, 0.264], [4.095, 4.897, 7.167], [6.76, 2.127, 0.175], [7.693, 6.737, 2.85], [4.227, 6.354, 7.07], [5.362, 3.806, 2.891], [6.123, 2.233, 6.717], [3.412, 5.085, 1.248], [1.514, 6.321, 4.576], [1.522, 3.804, 2.221], [8.039, 3.164, 2.328], [3.88, 1.946, 2.686], [5.639, 7.167, 4.205], [5.324, 6.427, 0.646], [1.16, 6.126, 1.326], [3.275, 4.122, 4.079], [6.366, 0.941, 3.606], [3.081, 6.786, 6.252], [4.893, 1.502, 1.661], [1.943, 4.211, 3.538], [0.988, 4.971, 4.271], [5.963, 4.993, 3.321], [7.917, 6.482, 8.252], [4.369, 7.046, 8.366], [5.106, 4.386, 8.105], [4.151, 0.675, 0.729], [6.718, 6.962, 0.403], [8.526, 2.851, 7.27], [7.129, 5.397, 2.725], [0.154, 6.985, 0.613], [3.846, 5.503, 4.3], [8.671, 0.301, 8.02], [4.111, 0.933, 8.147], [8.066, 4.509, 2.156], [2.903, 8.479, 2.545], [6.62, 0.904, 6.38], [4.888, 4.987, 0.725], [1.895, 7.362, 6.879], [7.526, 0.118, 4.153], [2.9, 1.116, 3.03], [5.117, 5.844, 4.007], [5.982, 0.606, 2.226], [7.891, 0.876, 5.51], [7.858, 5.158, 7.513], [0.851, 8.278, 0.106], [2.47, 6.046, 0.586], [0.625, 7.179, 5.084], [7.995, 6.762, 5.323], [5.449, 2.611, 0.803], [2.645, 3.793, 1.272], [3.802, 2.086, 6.09], [0.525, 4.544, 5.614], [2.203, 0.327, 5.14], [4.719, 2.019, 7.323], [0.167, 4.118, 7.987], [6.665, 4.309, 7.984], [4.724, 2.301, 4.891], [1.86, 1.765, 8.036], [0.482, 1.557, 7.563], [1.985, 1.421, 4.132], [2.902, 6.325, 4.993], [5.194, 0.929, 4.522], [0.592, 2.556, 2.397], [8.498, 2.176, 4.849], [5.824, 3.057, 5.523], [5.422, 3.83, 1.553], [5.51, 7.635, 5.555], [1.17, 8.286, 5.875], [3.42, 8.39, 1.228], [4.628, 3.019, 8.373], [0.598, 1.668, 3.67], [0.361, 3.076, 5.862], [2.772, 0.659, 7.616], [0.609, 4.871, 1.781], [8.02, 5.311, 5.94], [4.281, 3.044, 3.611], [8.699, 0.379, 3.262], [7.037, 2.876, 7.662], [2.154, 8.105, 8.106], [0.187, 0.42, 6.525], [7.688, 7.176, 1.464]], "H": [[3.255, 2.936, 1.488], [1.379, 2.735, 5.998], [1.329, 4.867, 6.268], [6.84, 0.623, 1.584], [8.037, 7.231, 7.492], [1.427, 6.668, 2.247], [6.629, 3.234, 4.857], [1.909, 8.067, 2.585], [0.044, 3.987, 0.292], [1.066, 0.11, 0.996], [7.766, 2.771, 4.346], [3.095, 2.888, 6.234], [3.928, 0.05, 6.138], [4.168, 4.511, 6.177], [7.152, 2.656, 2.567], [6.514, 1.105, 8.701], [0.644, 8.325, 3.368], [7.228, 4.752, 5.473], [1.181, 4.433, 7.828], [5.04, 6.879, 1.598], [3.439, 7.812, 3.239], [0.81, 1.861, 1.581], [8.412, 0.391, 2.219], [1.892, 1.794, 0.363], [5.618, 8.354, 2.139], [3.612, 3.102, 8.633], [2.281, 2.354, 4.572], [3.553, 5.462, 2.257], [3.045, 3.878, 5.113], [1.193, 6.557, 7.103], [5.905, 5.684, 5.969], [2.748, 8.326, 4.607], [4.817, 7.99, 8.074], [6.27, 6.771, 7.281], [8.751, 6.652, 3.06], [5.168, 7.8, 3.482], [7.611, 2.15, 0.834], [6.666, 1.962, 3.614], [6.453, 7.951, 8.737], [6.901, 4.389, 0.298], [7.657, 7.41, 6.109], [3.117, 4.584, 7.518], [4.38, 0.386, 4.098], [5.499, 4.031, 5.812], [2.215, 5.635, 8.376], [2.214, 2.715, 7.677], [7.693, 0.231, 8.426], [6.798, 0.344, 7.269], [0.07, 5.026, 3.724], [2.202, 3.67, 0.309]]}}, "structure_relaxed_by_dft": {"cubic_cell_side_angstrom": 8.754, "positions_angstrom": {"C": [[3.106, 0.77, 6.166], [5.624, 0.198, 5.669], [5.604, 6.583, 6.488], [7.16, 7.353, 4.136], [3.082, 7.372, 0.26], [4.099, 4.896, 7.149], [6.76, 2.127, 0.177], [7.683, 6.726, 2.881], [4.214, 6.353, 7.052], [5.356, 3.817, 2.89], [6.126, 2.239, 6.72], [3.419, 5.082, 1.257], [1.491, 6.343, 4.552], [1.504, 3.719, 2.188], [8.035, 3.162, 2.305], [3.877, 1.948, 2.687], [5.631, 7.185, 4.211], [5.315, 6.444, 0.626], [1.184, 6.146, 1.373], [3.258, 4.164, 4.04], [6.387, 0.941, 3.602], [3.06, 6.776, 6.238], [4.9, 1.506, 1.665], [1.894, 4.217, 3.491], [0.966, 4.976, 4.295], [5.932, 5.006, 3.326], [7.924, 6.469, 8.274], [4.358, 7.046, 8.345], [5.115, 4.39, 8.091], [4.168, 0.672, 0.729], [6.725, 6.968, 0.413], [8.542, 2.847, 7.28], [7.122, 5.388, 2.749], [0.159, 6.969, 0.632], [3.828, 5.535, 4.276], [8.672, 0.293, 8.041], [4.143, 0.914, 8.13], [8.083, 4.502, 2.203], [2.933, 8.476, 2.56], [6.618, 0.91, 6.386], [4.893, 4.995, 0.716], [1.879, 7.376, 6.871], [7.536, 0.107, 4.169], [2.901, 1.121, 3.02], [5.101, 5.867, 4.013], [5.992, 0.608, 2.224], [7.886, 0.888, 5.513], [7.866, 5.147, 7.529], [0.849, 8.273, 0.128], [2.475, 6.057, 0.611], [0.61, 7.182, 5.095], [7.989, 6.75, 5.342], [5.45, 2.622, 0.803], [2.648, 3.785, 1.252], [3.802, 2.085, 6.077], [0.565, 4.545, 5.646], [2.177, 0.339, 5.132], [4.724, 2.019, 7.306], [0.163, 4.107, 8.026], [6.667, 4.308, 7.989], [4.724, 2.321, 4.882], [1.874, 1.769, 8.049], [0.494, 1.55, 7.567], [1.973, 1.429, 4.111], [2.883, 6.364, 4.967], [5.211, 0.947, 4.512], [0.577, 2.498, 2.32], [8.509, 2.191, 4.834], [5.832, 3.06, 5.519], [5.438, 3.851, 1.547], [5.513, 7.651, 5.559], [1.163, 8.297, 5.881], [3.422, 8.403, 1.224], [4.632, 3.016, 8.362], [0.594, 1.655, 3.639], [0.38, 3.075, 5.868], [2.776, 0.662, 7.615], [0.664, 4.869, 1.855], [8.036, 5.297, 5.958], [4.277, 3.064, 3.601], [8.704, 0.349, 3.272], [7.044, 2.871, 7.666], [2.153, 8.111, 8.111], [0.18, 0.43, 6.538], [7.69, 7.172, 1.5]], "H": [[3.259, 2.929, 1.427], [1.394, 2.713, 6.005], [1.365, 4.859, 6.31], [6.849, 0.596, 1.578], [8.032, 7.22, 7.514], [1.396, 6.74, 2.266], [6.642, 3.198, 4.85], [1.957, 8.027, 2.622], [0.018, 3.952, 0.321], [1.066, 0.108, 1.019], [7.806, 2.812, 4.317], [3.097, 2.896, 6.208], [3.889, 0.03, 6.118], [4.165, 4.509, 6.155], [7.127, 2.651, 2.431], [6.475, 1.115, 8.695], [0.655, 8.302, 3.393], [7.267, 4.715, 5.472], [1.178, 4.428, 7.887], [5.022, 6.892, 1.581], [3.515, 7.819, 3.228], [0.673, 1.766, 1.513], [8.387, 0.314, 2.235], [1.893, 1.817, 0.376], [5.628, 8.353, 2.15], [3.615, 3.107, 8.611], [2.272, 2.362, 4.546], [3.578, 5.448, 2.266], [3.003, 3.891, 5.068], [1.182, 6.563, 7.104], [5.94, 5.697, 5.989], [2.712, 8.326, 4.596], [4.79, 8.002, 8.035], [6.255, 6.782, 7.301], [8.734, 6.627, 3.096], [5.195, 7.816, 3.468], [7.626, 2.078, 0.807], [6.721, 1.952, 3.596], [6.479, 7.971, 0.013], [6.89, 4.378, 0.3], [7.646, 7.401, 6.128], [3.122, 4.58, 7.504], [4.388, 0.415, 4.096], [5.549, 4.055, 5.791], [2.204, 5.647, 8.402], [2.218, 2.715, 7.666], [7.7, 0.266, 8.456], [6.788, 0.344, 7.277], [0.025, 5.045, 3.807], [2.206, 3.699, 0.282]]}}, "run_times": ["melt and quenches on learned NEPs in LAMMPS, and an anneal on PET-MAD-S 1.6, 6 runs (135 to 136 atoms): 7,649 to 9,229 s each on 4 vCPUs (AMD EPYC).", "r²SCAN+rVV10 relaxation in VASP, 6 runs (135 to 136 atoms): 283 to 5,090 s each on 16 vCPUs (AMD EPYC, Intel Xeon).", "r²SCAN response to a field in VASP, with no result, 3 runs: 44 to 219 s each on 16 vCPUs (AMD EPYC, Intel Xeon).", "r²SCAN+rVV10 elastic constants in VASP, 6 runs (135 to 136 atoms): 622 to 1,394 s each on 16 vCPUs (AMD EPYC, Intel Xeon).", "HSE06 levels in VASP, 4 runs (135 atoms): 87 to 355 s each on 16 vCPUs (AMD EPYC, Intel Xeon).", "r²SCAN optical spectrum in VASP, 4 runs (135 atoms): 250 to 771 s each on 16 vCPUs (AMD EPYC, Intel Xeon).", "r²SCAN response to a field in VASP (135 atoms): 1,487 s on 16 vCPUs (AMD EPYC).", "r²SCAN+rVV10 force constants in VASP (135 atoms): 850 s on 16 vCPUs (AMD EPYC)."]}